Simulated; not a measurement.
{"formula": "CuInTe2", "space_group": "I-42d", "property": "the elastic constants, and the bulk, shear and Young's moduli", "method": {"name": "small strains, starting from the crystal as relaxed in vdW-DF2", "program": "VASP 6.6.1", "run_in": "vdW-DF2", "as_run": ["VASP strained the relaxed crystal, in vdW-DF2."], "in_general": "The cell is strained slightly along each independent direction, its atoms are relaxed, and the elastic constants are read from the stresses, in the ground state's own method and magnetic order. The moduli are Hill's means for a dense polycrystal at 0 K. They say how a perfect crystal gives at first, and nothing of when it yields or breaks. Our DFT code, VASP or ABINIT gives the forces and stresses, and our own scripts fit the constants to them. Outside our DFT code they also relax the atoms, and they correct VASP's stress for its cutoff."}, "notes": ["VASP strained the relaxed crystal, in vdW-DF2."], "structure": {"cell": {"a": 6.498, "c": 13.063}, "sites": [["Cu", "4a", 0, 0, 0], ["In", "4b", 0, 0, 0.5], ["Te", "8d", 0.2169, 0.25, 0.125]], "relaxed_in": "vdW-DF2", "starting_structure": "a measured one from the Crystallography Open Database"}, "values": {"bulk_modulus_in_GPa": 33, "shear_modulus_in_GPa": 15, "Young's_modulus_in_GPa": 40}, "notes_on_the_results": {"notes": ["Elastic constants in GPa (atoms relaxed under strains of about 2%, x along a and y in the plane of a and b): C₁₁ = 46.1, C₁₂ = 27.5, C₁₃ = 26.7, C₃₃ = 45.9, C₄₄ = 21.3, C₆₆ = 21.7.", "A polycrystal, by Hill's mean: bulk modulus 33.3 GPa, shear modulus 15.5 GPa, Young's modulus 40.2 GPa, Poisson's ratio 0.30."]}, "run_times": {"this_calculation": ["The learned potential PET-OMat, finite-difference Hessian to precondition DFT's relaxation, 4 runs (8 atoms): 8 to 11 s each on 4 vCPUs (Intel Xeon), summing to 38 s.", "VASP, vdW-DF2 relaxation in a fixed cell for the elastic constants, 4 runs (8 atoms, 11×11×11 k-mesh): from 16 min (3 steps) to 42 min (4 steps) on 16 vCPUs, summing to 1.8 h.", "Together these used 28 vCPU-hours."]}}